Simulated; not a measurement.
{"formula": "ZrPtCu4", "space_group": "F-43m", "property": "electron–phonon coupling and superconductivity", "method": {"name": "Harmonic phonons and their coupling to the electrons by linear response in PBEsol, with spin–orbit coupling, and then the isotropic Eliashberg equations, with an assumed μ* of 0.13, the conventional value (arXiv:cond-mat/9604124), which we take at the phonons' root mean square energy", "program": "dft", "known_error": "In our tests on 11 heavy superconductors it gave 0.4 to 3.4 times the measured transition temperatures, and typically 0.8 times."}, "notes": ["The mesh of phonons stands for a supercell 12 Å wide. The electrons' smearing of 0.4 eV, with which the phonons were calculated, can hide a weak charge-density wave. For the sums over the Fermi surface, the phonons and their coupling were interpolated onto a much denser mesh.", "A transition temperature of zero means that none was found down to 0.1 K.", "It's in PBEsol since we don't run r²SCAN's linear response with spin–orbit coupling."], "caution": "Some of these results are doubtful; see the notes after them.", "values": {"electron_phonon_coupling_lambda": 0.14, "lambda_by_the_element_that_moves": {"Zr": 0.02, "Pt": 0.03, "Cu": 0.09}, "three_lowest_branches_share_of_lambda_percent": 22, "most_strongly_coupled_share_of_the_zone_that_gives_half_of_lambda_percent": 26, "superconducting_temperature_K": 0.0, "superconducting_temperature_at_other_mu_star_K": {"0.10": 0, "0.16": 0}, "superconducting_temperature_anisotropic_K": 0.0, "sommerfeld_coefficient_with_phonon_enhancement_mJ_per_K2_per_mol_of_formula_units": 3.7, "states_of_both_spins_at_fermi_level_per_eV_per_atom": 0.23, "plasma_energy_eV": 2.3, "root_mean_square_fermi_speed_1e6_m_per_s": 0.34, "coupling_weighted_logarithmic_mean_phonon_energy_meV": 15, "coupling_weighted_root_mean_square_phonon_energy_meV": 17, "lambda_times_mean_square_phonon_energy_meV2": 42, "phonon_energy_below_which_half_of_lambda_lies_meV": 14, "highest_phonon_energy_meV": 44}, "structure": {"cell": {"a": 6.852}, "sites": [["Zr", "4a", 0, 0, 0], ["Pt", "4c", 0.25, 0.25, 0.25], ["Cu", "16e", 0.6244, 0.6244, 0.6244]], "relaxed_in": "r²SCAN", "starting_structure": "a calculated one, made by putting other elements into a structure from the Materials Project or the Crystallography Open Database and relaxing it with the learned potential PET-OMat"}, "ground_state": {"method": "r²SCAN", "program": "dft", "energy_above_hull_meV_per_atom": 0, "magnetic_order": "none"}, "notes_on_the_results": {"notes": ["The values aren't for the structure given, but for the one to which it relaxes again in PBEsol without spin–orbit coupling, where its volume is 1.6% smaller.", "The density of states is averaged over much less than 0.1 eV, and a mean over that range differs from it.", "With an eighth of the points on the mesh for the Fermi surface, λ comes out 1% lower. The full mesh's density of states is within 3% of the converged one. The phonons' own mesh wasn't refined. At q = (0.5, 0.5, 0.5) in the reciprocal axes of the cell that is given, where a distortion would double the primitive cell, the phonons are merely interpolated, so an instability there could be missed."]}, "run_times": {"this_property": ["PBEsol single point, 2 runs (6 atoms): 4 s (5×5×5 k-mesh) and 6 s (10×10×10 k-mesh) on 4 vCPUs (Intel Xeon).", "PBEsol relaxation (6 atoms, 8×8×8 k-mesh, 5 steps): 9 s on 4 vCPUs (Intel Xeon).", "PBEsol+SOC DFPT electron–phonon coupling with its ground state, Boltzmann resistivity and Eliashberg equations (6 atoms, 432 k-points, 16-point q-mesh, 8,192-point fine k- and q-mesh): 42 min on 60 vCPUs (Intel Xeon).", "Together these used 42 vCPU-hours."]}}